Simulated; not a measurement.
{"formula": "Y5CuPb3", "space_group": "P6_3/mcm", "property": "relaxed structure and formation energy", "method": {"name": "r²SCAN", "program": "our DFT code", "known_error": "On alloys and other crystals with few anions or none in our tests, it missed measured formation enthalpies by 0.05 eV per atom and volumes by 1.5% on average. Its competing phases and elements may have used any of our builds. Put on one zero, their energies agreed within 0.13 meV per atom in nine of ten, but about one magnetic run in fifty ended in another state."}, "notes": ["A learned potential took the relaxation's first steps, and DFT finished it. No distortion of lower symmetry was looked for, except any that an order of spins or orbitals brings, so the crystal may be unstable against one.", "The values with spin–orbit coupling rest on a further run, with no atom moved. All the others leave it out. In our tests on six compounds, our DFT code and VASP differed by 0.01 eV per atom on average in the coupling's effect on the formation energy.", "The hull is built from a list of measured and predicted phases of these elements, in the same method. Most of those were relaxed by a learned potential and then loosely by DFT, which in a few left the potential's cell as it was.", "In our tests the cohesive energies of 22 transition metals missed by 0.4 eV per atom on average, and a compound carries its elements' errors in proportion.", "Without spin–orbit coupling, which lowers free atoms of Tl, Pb, Bi and Po, the cohesive energy is too high.", "The states at the Fermi level are averaged over about 0.1 eV.", "A label such as Y1 counts that element's sites, in the structure's order.", "The formation energy is relative to hcp Y (ferromagnetic in r²SCAN, unlike the real metal; the moments lower that metal by about 40 meV per Y atom), fcc Cu and fcc Pb.", "Our list of phases has no other structure of this formula, so none was compared.", "This is the lowest state found from eight collinear starts."], "structure": {"cell": {"a": 9.158, "c": 6.71}, "sites": [["Y", "4d", "1/3", "2/3", 0], ["Y", "6g", 0.2519, 0, 0.25], ["Cu", "2b", 0, 0, 0], ["Pb", "6g", 0.6102, 0, 0.25]], "relaxed_in": "r²SCAN", "before_relaxation": {"source": "a calculated one from the Materials Project", "space_group": "P6_3/mcm", "cell": {"a": 8.95, "c": 6.778}, "sites": [["Y", "4d", "1/3", "2/3", 0], ["Y", "6g", 0.2519, 0, 0.25], ["Cu", "2b", 0, 0, 0], ["Pb", "6g", 0.6086, 0, 0.25]]}}, "values": {"formation_energy_eV_per_atom": -0.651, "energy_above_hull_meV_per_atom": 22, "cohesive_energy_eV_per_atom": 4.31, "band_gap_eV": 0.0, "states_at_fermi_level_per_eV_per_atom": 0.67, "unenhanced_sommerfeld_coefficient_mJ_per_K2_per_mol_of_atoms": 1.57, "density_g_per_cm3": 7.7, "volume_Å3_per_atom": 27.08, "magnetic_order": "none", "formation_energy_with_spin_orbit_eV_per_atom": -0.665, "band_gap_with_spin_orbit_eV": 0.0, "states_at_fermi_level_with_spin_orbit_per_eV_per_atom": 0.68, "dimensions_of_bonding": 3, "is_polar": false, "nearest_neighbours_Å": {"Y–Cu": 2.85, "Y–Pb": 3.14}, "neighbours": {"Y1": "6 Pb at 3.29 Å and 8 Y (2 at 3.36 and 6 at 3.87 Å)", "Y2": "2 Cu at 2.85 Å, 5 Pb (2 at 3.14, 1 at 3.28 and 2 at 3.59 Å) and 4 Y at 3.87 Å", "Cu": "6 Y at 2.85 Å [octahedron]", "Pb": "9 Y at 3.14 to 3.59 Å"}, "shortest_distances_of_other_pairs_Å": {"Cu–Cu": 3.36, "Pb–Pb": 3.92, "Cu–Pb": 3.94}, "lowest_mixture_of_other_formulas": [{"formula": "Y5Pb3", "space_group": "P6_3/mcm", "share_of_atoms": 0.711, "formation_energy_eV_per_atom": -0.743, "structure_is_from": "the Materials Project"}, {"formula": "Y4Pb3", "space_group": "I-43d", "share_of_atoms": 0.156, "formation_energy_eV_per_atom": -0.766, "structure_is_by_analogy": true}, {"formula": "YCu5", "space_group": "P6/mmm", "share_of_atoms": 0.133, "formation_energy_eV_per_atom": -0.194, "structure_is_from": "the Materials Project"}], "energy_above_that_mixture_meV_per_atom": 22}, "notes_on_the_results": {"notes": ["The relaxed crystal is itself among the listed phases, one from the Materials Project, and the Materials Project or the COD lists a sample in its space group."]}, "run_times": {"relaxation_and_ground_state": ["Our DFT code, r²SCAN single point, 2 runs (18 atoms): 9 s (96 k-points, light settings) and 75 s (36 k-points, spin-polarised) on 4 vCPUs (AMD EPYC).", "Our DFT code, r²SCAN single point, 13 runs: from 9 s (18 atoms, 96 k-points, spin-polarised, light settings) to 89 s (18 atoms, 288 k-points, spin-polarised) on 16 vCPUs (AMD EPYC), summing to 8.8 min.", "Our DFT code, r²SCAN relaxation, 2 runs (18 atoms, 96 k-points): 11 s (5 steps) and 62 s (spin-polarised, 4 steps) on 16 vCPUs (AMD EPYC).", "Our DFT code, r²SCAN single point with band energies (18 atoms, 150 k-points, bands at 68 k-points): 18 s on 16 vCPUs (AMD EPYC).", "Our DFT code, r²SCAN single point with density of states (18 atoms, 80 k-points, 640-point k-mesh for the density of states): 12 s on 16 vCPUs (AMD EPYC).", "Our DFT code, r²SCAN+SOC single point with density of states (18 atoms, 80 k-points, 640-point k-mesh for the density of states): 40 s on 16 vCPUs (AMD EPYC).", "Together these used 3.1 vCPU-hours."]}}